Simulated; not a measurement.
{"formula": "Ba2FeScO6", "space_group": "Fm-3m", "property": "phonon spectrum", "method": {"name": "harmonic phonons by finite displacements in r²SCAN+U", "program": "The DFT code for the forces and phonopy 4.13 for the interpolation, with our own scripts for the force constants and sums", "known_error": "In our tests of r²SCAN on magnetic insulators, mostly with a U, the highest optical frequency at Γ, without any longitudinal shift, was typically 1% from the measured one and at worst 35% (17 crystals), and the entropy, which lacks the spins' part, up to 22% too low (4)."}, "notes": ["The force constants are from frozen waves at 4 distinct wavevectors, on a superlattice that is at least 11 Å across.", "Its magnetic state has less symmetry than its space group, as has any distortion that comes with it, which can split modes, and where it makes two kinds of one named point, the softer is listed.", "The LO–TO splitting is from Born charges and ε∞ found by perturbation theory with PBEsol+U, on the crystal as relaxed in PBEsol+U, with a U of 3.5 eV on Fe, so the longitudinal modes and the highest frequency are less sure than the rest.", "The sums over the modes are given whether or not the crystal survives to each temperature, and leave out anharmonicity, thermal expansion and the spins' part.", "An instability between the calculated wavevectors could be missed, as could a weak one to a uniform strain.", "The Debye temperature is that of a Debye spectrum with the same mean frequency, and can lie far from the usual one, which rests on the sound waves.", "The dispersion's lines are in the reciprocal axes of the conventional cell, and run from Γ up to the wave that doubles the primitive cell. A point with * is interpolated, which is least sure for the lowest branches, and can make a real mode imaginary. At ζ = 0 the longitudinal modes have their shift for that direction. The moments make some equivalent directions unlike. Each line is only one of those, and its indices don't say which.", "The remaining notes are on the crystal's structure and ground state.", "In our tests on oxides, the gap in r²SCAN with a U missed measured ones by 0.5 eV on average, and was about as often too wide as too narrow.", "r²SCAN+U can choose the wrong magnetic order, or give one to a crystal that really has none."], "caution": "The crystal's structure or ground state is in some doubt; see the notes after the results.", "values": {"has_imaginary_modes": false, "highest_frequency_cm-1": 672, "optical_frequencies_at_gamma_cm-1": [133, 133, 133, 173, 173, 173, 183, 183, 183, 208, 212, 212, 301, 301, 301, 391, 391, 402, 402, 402, 408, 408, 408, 472, 472, 472, 670], "frequencies_at_zone_boundary_cm-1": {"L": [102, 102, 109, 109, 115, 118, 204, 204, 221, 221, 222, 257, 267, 267, 277, 280, 332, 332, 379, 379, 389, 389, 429, 429, 447, 447, 450, 458, 628, 667], "X": [107, 107, 108, 113, 113, 154, 174, 175, 193, 205, 233, 235, 257, 271, 271, 300, 300, 326, 378, 378, 406, 407, 418, 419, 448, 449, 453, 488, 579, 635]}, "dispersion_cm-1": {"(ζ, 0, 0)": {"ζ = 0": [0, 0, 0, 133, 133, 133, 173, 173, 176, 183, 183, 183, 210, 212, 301, 301, 301, 351, 391, 391, 402, 402, 408, 408, 408, 436, 472, 472, 615, 670], "ζ = 1/2*": [80, 80, 114, 121, 124, 124, 178, 178, 194, 211, 220, 221, 230, 232, 282, 308, 308, 314, 384, 384, 403, 405, 417, 418, 431, 452, 466, 466, 612, 662], "ζ = 1": [107, 107, 108, 113, 113, 154, 174, 175, 193, 205, 233, 235, 257, 271, 271, 300, 300, 326, 378, 378, 406, 407, 418, 419, 448, 449, 453, 488, 579, 635]}, "(ζ, ζ, 0)": {"ζ = 0": [0, 0, 0, 133, 133, 133, 173, 173, 176, 183, 183, 183, 211, 212, 301, 301, 301, 351, 391, 391, 402, 402, 408, 408, 408, 436, 472, 472, 614, 670], "ζ = 1/2*": [86, 95, 110, 121, 123, 128, 191, 203, 220, 223, 226, 230, 248, 256, 280, 296, 316, 333, 376, 387, 391, 396, 419, 424, 445, 448, 456, 465, 623, 655], "ζ = 1": [107, 107, 108, 113, 113, 154, 174, 175, 193, 205, 233, 235, 257, 271, 271, 300, 300, 326, 378, 378, 406, 407, 418, 419, 448, 449, 453, 488, 579, 635]}, "(ζ, ζ, ζ)": {"ζ = 0": [0, 0, 0, 133, 133, 133, 173, 173, 176, 183, 183, 183, 209, 212, 301, 301, 301, 351, 391, 391, 402, 402, 408, 408, 408, 435, 472, 472, 615, 670], "ζ = 1/4*": [65, 65, 107, 123, 126, 126, 186, 186, 189, 201, 205, 205, 237, 239, 293, 316, 316, 329, 387, 387, 403, 403, 409, 409, 429, 449, 462, 463, 620, 672], "ζ = 1/2": [102, 102, 109, 109, 115, 118, 204, 204, 220, 221, 222, 258, 266, 266, 277, 280, 332, 333, 380, 381, 390, 390, 429, 430, 447, 448, 450, 458, 632, 667]}}, "density_of_states": {"bin_width_cm-1": 40, "percent_of_modes": [0, 1, 12, 6, 6, 13, 10, 7, 4, 10, 11, 12, 0, 0, 0, 4, 2]}, "mean_frequency_cm-1": 304, "mean_frequency_by_element_cm-1": {"Ba": 122, "Fe": 321, "Sc": 248, "O": 372}, "debye_temperature_of_the_mean_frequency_K": 584, "widest_gap_cm-1": 91, "branch_groups": [{"branches": 6, "range_cm-1": [0, 154], "kinetic_energy_percent": {"Ba": 91}}, {"branches": 12, "range_cm-1": [173, 351], "kinetic_energy_percent": {"O": 64, "Sc": 21, "Fe": 11}}, {"branches": 10, "range_cm-1": [376, 488], "kinetic_energy_percent": {"O": 82, "Fe": 15}}, {"branches": 2, "range_cm-1": [579, 672], "kinetic_energy_percent": {"O": 94}}], "zero_point_energy_meV_per_atom": 56.6, "vibrational_free_energy_meV_per_atom": {"50 K": 56, "100 K": 55, "200 K": 45, "298 K": 27, "600 K": -66, "1000 K": -246}, "vibrational_entropy_J_per_K_mol_atoms": {"50 K": 1.1, "100 K": 4.9, "200 K": 13.8, "298 K": 21.3, "600 K": 36.9, "1000 K": 49.2}, "isochoric_heat_capacity_J_per_K_mol_atoms": {"50 K": 2.9, "100 K": 8.7, "200 K": 16.8, "298 K": 20.5, "600 K": 23.7, "1000 K": 24.5}, "isochoric_specific_heat_at_298_K_J_per_g_K": 0.434, "mean_on_site_force_constant_N_per_m": {"Ba": 135, "Fe": 385, "Sc": 182, "O": 145}, "rms_displacement_along_one_axis_at_298_K_Å": {"Ba": 0.067, "Fe": 0.052, "Sc": 0.066, "O": 0.077}, "rms_displacement_along_one_axis_at_0_K_Å": {"Ba": 0.033, "Fe": 0.034, "Sc": 0.041, "O": 0.057}}, "structure": {"cell": {"a": 8.01}, "sites": [["Ba", "8c", 0.25, 0.25, 0.25], ["Fe", "4a", 0, 0, 0], ["Sc", "4b", 0.5, 0.5, 0.5], ["O", "24e", 0.2361, 0, 0]], "relaxed_in": "r²SCAN+U (U = 2.5 eV on Fe)", "starting_structure": "a calculated one from the Alexandria database"}, "ground_state": {"method": "r²SCAN+U", "program": "dft", "energy_above_hull_meV_per_atom": 10, "magnetic_order": "antiferromagnetic"}, "notes_on_the_results": {"notes": ["The optical frequencies at Γ are without the shift of the longitudinal modes, which takes none above the highest.", "The zone's boundary is listed only where a wave doubles the cell. The softest mode there has 89% of its kinetic energy on Ba, and moves the atoms mostly across the wavevector. Ba moves furthest.", "The forces are those of its calculated antiferromagnetic order at 0 K.", "The remaining notes are on the crystal's structure and ground state.", "In rougher runs, whose k-points may differ, another magnetic order lies only 0.3 meV per Fe above the one that is given, and has a gap in r²SCAN+U that is about 0.5 eV narrower."]}, "run_times": {"this_property": ["r²SCAN+U single point (20 atoms, 108 k-points, spin-polarised): 27 s on 4 vCPUs (AMD EPYC).", "r²SCAN+U single point, 34 runs (spin-polarised): from 25 s (20 atoms, 108 k-points) to 74 s (40 atoms, 54 k-points) on 16 vCPUs, summing to 28 min.", "PBEsol+U single point, 2 runs (20 atoms, spin-polarised): 9 s (32 k-points) and 28 s (196 k-points) on 4 vCPUs (AMD EPYC).", "PBEsol+U relaxation (20 atoms, 108 k-points, spin-polarised, 5 steps): 13 s on 16 vCPUs (AMD EPYC).", "PBEsol+U single point with band energies, 3 runs (20 atoms, 196 k-points, spin-polarised): from 15 s (bands at 20 k-points) to 17 s (bands at 47 k-points) on 16 vCPUs (AMD EPYC), summing to 47 s.", "PBEsol+U DFPT permittivity and Born charges with their ground state (20 atoms, 108 k-points, further k-points of its own for the field's response, spin-polarised): 2.6 min on 16 vCPUs (AMD EPYC).", "phonopy, phonon spectrum and thermal properties from given force constants (10 atoms): 6 s on 4 vCPUs (AMD EPYC).", "phonopy, phonon density of states from given force constants (10 atoms): 4 s on 4 vCPUs (AMD EPYC).", "phonopy, phonon dispersion from given force constants (10 atoms): 2 s on 4 vCPUs (AMD EPYC).", "Together these used 8.5 vCPU-hours."]}}